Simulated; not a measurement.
{"formula": "Sr5Ca3Si4", "space_group": "Pm", "property": "piezoelectric response", "method": {"name": "r²SCAN, from the Berry phases and stresses of strained cells, the Born charges and the vibrations at Γ, at 0 K", "program": "dft", "known_error": "In our tests of r²SCAN on three crystals like wurtzite, d₃₃ was 2 to 20% from the measured one, and a soft crystal's coefficients, or those whose electrons' and atoms' parts largely cancel, can be much further off."}, "notes": ["The coefficients are the independent ones of one domain, in Voigt's notation, with x along a and y in the plane of a and b. e is for a held strain, and d for a free crystal. Both change sign in the inverted crystal."], "values": {"largest_longitudinal_e_C_per_m2": 0.21, "largest_longitudinal_d_pC_per_N": 5.0, "largest_shear_d_pC_per_N": 7.6, "size_of_hydrostatic_d_pC_per_N": 1.4, "largest_longitudinal_g_mV_m_per_N": 24.1, "largest_thickness_coupling_k2_percent": 0.3, "largest_shear_thickness_coupling_k2_percent": 0.5, "largest_clamped_film_e31f_C_per_m2": 0.17, "largest_harvesting_figure_GPa": 0.13, "e_C_per_m2": {"e11": -0.05, "e12": 0.12, "e13": 0.12, "e15": 0.02, "e24": -0.13, "e26": 0.08, "e31": 0.0, "e32": -0.11, "e33": 0.11, "e35": 0.11}, "d_pC_per_N": {"d11": -2.0, "d12": 1.4, "d13": 1.9, "d15": 1.2, "d24": -5.3, "d26": 2.4, "d31": -0.2, "d32": -2.9, "d33": 3.3, "d35": 5.5}, "elastic_constants_GPa": {"C11": 59.6, "C12": 18.2, "C13": 19.4, "C22": 68.1, "C23": 28.5, "C33": 61.8, "C44": 24.2, "C55": 21.7, "C66": 30.1, "C15": 1.1, "C25": 1.0, "C35": -0.6, "C46": -1.1}}, "structure": {"cell": {"a": 8.112, "b": 4.983, "c": 9.218, "beta": 90.7}, "sites": [["Sr", "1a", 0, 0, 0], ["Sr", "1a", 0.1273, 0, 0.3999], ["Sr", "1a", 0.4943, 0, 0.1363], ["Sr", "1b", 0.4601, 0.5, 0.4981], ["Sr", "1b", 0.9493, 0.5, 0.649], ["Ca", "1a", 0.62, 0, 0.7482], ["Ca", "1b", 0.329, 0.5, 0.894], ["Ca", "1b", 0.8246, 0.5, 0.244], ["Si", "1a", 0.2434, 0, 0.7261], ["Si", "1a", 0.7327, 0, 0.4264], ["Si", "1b", 0.2084, 0.5, 0.2074], ["Si", "1b", 0.7077, 0.5, 0.9245]], "relaxed_in": "r²SCAN", "starting_structure": "a calculated one from the Materials Project"}, "ground_state": {"method": "r²SCAN", "program": "dft", "energy_above_hull_meV_per_atom": 4, "magnetic_order": "none"}, "notes_on_the_results": {"notes": ["The longitudinal e is largest in size along (x, y, z) = (0.45, 0.00, 0.89), at +0.21 C/m². Of that, +0.02 comes from the electrons with the atoms held, and +0.19 from the atoms' shifts.", "A plate's most nearly longitudinal thickness vibration has a coupling k² of up to 0.3%, with the plate's normal along (x, y, z) = (0.44, 0.00, 0.90). Along it, the static permittivity with the cell held is 23.5, and the stiffness against stretching is 62 GPa. A shear thickness vibration's k² is up to 0.5%, with the normal along (x, y, z) = (−0.06, 0.29, 0.96). Its motion is along (x, y, z) = (0.74, −0.60, 0.30), with an e of 0.14 C/m² in size and a stiffness at zero field of 21.9 GPa. The static permittivity along that normal is 23.2.", "In a film that its substrate holds in the plane, the transverse coefficient e₃₁,f, which is the charge on its faces for a stretch in the plane, is up to 0.17 C/m² in size, with the film's normal along (x, y, z) = (0.19, 0.84, 0.52). With that normal, e₃₁,f is +0.17 C/m² for a stretch along (x, y, z) = (0.15, −0.54, 0.83), against −0.03 for one across that. Of the +0.17, +0.02 comes from the electrons with the atoms held, and +0.15 from the atoms' shifts, to which the vibration at 207 cm⁻¹ (80% Si and 20% Sr, by kinetic energy) gives +0.14. The harvesting figure e₃₁,f²/ε is up to 0.13 GPa, with the normal along (x, y, z) = (0.18, 0.83, 0.52), where the film's relative permittivity is 25.5.", "In size, the largest longitudinal d is 5.0 pC/N, along (x, y, z) = (0.40, 0.00, 0.92). The largest voltage coefficient g of a plate with electrodes on its faces, which is d over the free crystal's permittivity, both along its normal, is 24.1 mV m/N, along (x, y, z) = (0.39, 0.00, 0.92). The largest shear coefficient of any cut is 7.6 pC/N in size, with the field along (x, y, z) = (0.04, 0.48, 0.88), and the shear in a plane that contains the field. The hydrostatic coefficient, which is the polarisation that an equal pressure on all sides gives, is 1.4 pC/N in size.", "The remaining notes are on the crystal's structure and ground state.", "At its size, the gap in r²SCAN is typically 20 to 40% too narrow, by our tests, and can be under half the real one."]}, "run_times": {"this_property": ["r²SCAN DFPT Γ-point phonons, permittivity and Born charges with their ground state (12 atoms, 96 k-points, further k-points of its own for the field's response): 10 s on one H100 GPU.", "r²SCAN single point with Berry-phase polarisation, 9 runs (12 atoms, 270 k-points): 12 to 49 s each on 16 vCPUs, summing to 3.8 min.", "Together these used 60 vCPU-minutes and 10 s of an H100."]}}